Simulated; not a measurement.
{"formula": "Rb2Fe2Br7", "space_group": "P1", "property": "Bader charges", "method": {"name": "r²SCAN+U+rVV10 (U = 2.5 eV on Fe), with Bader's analysis of the density", "program": "our DFT code", "known_error": "In our tests on over 100 crystals, our DFT code's and VASP's mean charges of an element differed by 0.01 e in the median, and by about 0.3 e at most, in perchlorates, where our DFT code's match a calculation with all the electrons."}, "notes": ["Sites are numbered by element in the order of the structure's list, and are given only where an element's atoms differ by 0.05 e or more.", "A Bader charge is not an oxidation state: in a salt it's usually smaller, and in an alloy it also counts how the atoms share the space.", "Our own script averages the atoms' charges, and gives any maximum of the density on a bond between two like atoms of a non-metal or metalloid to those atoms.", "The remaining notes are on the crystal's structure and ground state.", "In our tests on five chlorides and bromides, the gap in r²SCAN with a U was up to 1.5 eV too narrow.", "r²SCAN+U+rVV10 can choose the wrong magnetic order, or give one to a crystal that really has none.", "With a U, an order of the d orbitals can distort a crystal far more than it really does."], "values": {"mean_charges_e": {"Rb": 0.86, "Fe": 1.3, "Br": -0.62}, "charges_of_unlike_sites_e": {"Fe1": 1.41, "Fe2": 1.2, "Br1": -0.55, "Br2": -0.56, "Br3": -0.69, "Br4": -0.69, "Br5": -0.57, "Br6": -0.57, "Br7": -0.7}, "mean_basin_volumes_Å3": {"Rb": 28.8, "Fe": 13.2, "Br": 40.1}}, "structure": {"cell": {"a": 6.043, "b": 7.188, "c": 9.179, "alpha": 107.74, "beta": 94.11, "gamma": 90.78}, "sites": [["Rb", "1a", 0, 0, 0], ["Rb", "1a", 0.4916, 0.5411, 0.4856], ["Fe", "1a", 0.1821, 0.0362, 0.4919], ["Fe", "1a", 0.3935, 0.453, 0.9227], ["Br", "1a", 0.3549, 0.8498, 0.2756], ["Br", "1a", 0.491, 0.1815, 0.6697], ["Br", "1a", 0.4926, 0.7519, 0.8671], ["Br", "1a", 0.5109, 0.292, 0.1099], ["Br", "1a", 0.9781, 0.2651, 0.4087], ["Br", "1a", 0.9824, 0.8264, 0.5905], ["Br", "1a", 0.9876, 0.4345, 0.8914]], "relaxed_in": "r²SCAN+U+rVV10 (U = 2.5 eV on Fe)", "starting_structure": "a calculated one from the Alexandria database"}, "ground_state": {"method": "r²SCAN+U+rVV10", "program": "our DFT code", "energy_above_hull_meV_per_atom": 59, "magnetic_order": "ferrimagnetic"}, "notes_on_the_results": {"notes": ["The basins leave out 4% of the cell, where the density is under 0.001 electrons per bohr³.", "The remaining notes are on the crystal's structure and ground state.", "The crystal's relaxation began in space group C2/m with 11 atoms in the primitive cell, and didn't keep that symmetry."]}, "run_times": {"this_property": ["Our DFT code, r²SCAN+U+rVV10 single point with Bader charges (22 atoms, 64 k-points, spin-polarised): 96 s on 16 vCPUs (AMD EPYC)."]}}